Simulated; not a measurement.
{"formula": "Rb2Ni3F8", "space_group": "C2/m", "property": "band gap", "method": {"name": "HSE06, without phonons or spin–orbit coupling", "program": "dft", "known_error": "In our tests on 44 magnetic insulators of 3d metals, HSE06 missed the measured gap, mostly an edge of absorption, by 0.7 eV on average, and was usually too wide."}, "notes": ["The least direct gap is taken within one spin.", "Excitations within a partly filled d shell can absorb light far below this gap.", "Coordinates of k are in the reciprocal axes of the conventional cell.", "The remaining notes are on the crystal's structure and ground state.", "r²SCAN+U can choose the wrong magnetic order, or give one to a crystal that really has none."], "caution": "The crystal's structure or ground state is in some doubt; see the notes after the results.", "structure": {"cell": {"a": 13.051, "b": 6.219, "c": 5.345, "beta": 108.12}, "sites": [["Rb", "4i", 0.2727, 0, 0.8244], ["Ni", "2a", 0, 0, 0], ["Ni", "4h", 0, 0.2557, 0.5], ["F", "4i", 0.0849, 0, 0.398], ["F", "4i", 0.4058, 0, 0.5346], ["F", "8j", 0.085, 0.2199, 0.8785]], "relaxed_in": "r²SCAN+U (U = 2.4 eV on Ni)", "starting_structure": "a calculated one from the Alexandria database"}, "values": {"band_gap_eV": 5.93, "gap_type": "indirect", "valence_top_at": "zone-boundary point k = (0, 0, 0.5)", "conduction_bottom_at": "Γ", "least_direct_gap_eV": 5.98, "least_direct_gap_at": "zone-boundary point k = (0, 0, 0.5)", "sizes_of_the_largest_moments_within_atomic_spheres_μB": {"Ni": 1.76}}, "ground_state": {"method": "r²SCAN+U", "program": "dft", "energy_above_hull_meV_per_atom": 57, "band_gap_eV": 4.81, "magnetic_order": "ferromagnetic", "kind_of_order_is_decided_in_this_method": false}, "notes_on_the_results": {"notes": ["Both edges belong to the minority spin.", "The remaining notes are on the crystal's structure and ground state.", "The magnetic order is undecided, since the lowest states are too close to rank with confidence.", "The gap depends on the order: in r²SCAN+U and on the same k-points, another state, with opposed spins and no net moment, has a gap that is 0.12 eV wider."]}, "run_times": {"this_property": ["HSE06 single point with band energies (13 atoms, 30 k-points, bands at 6 k-points, spin-polarised): 63 s on 16 vCPUs (Intel Xeon)."]}}